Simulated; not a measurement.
{"formula": "Cs2CeAc2S6", "space_group": "C2/m", "property": "band gap", "method": {"name": "HSE06, without phonons or spin–orbit coupling, but for the values that name the coupling", "program": "dft", "known_error": "In our three tests on gaps that end in an empty f level, HSE06 without spin–orbit coupling lay 0 to 1.1 eV above the measured optical gap."}, "notes": ["The change that spin–orbit coupling makes to the gap is from HSE06 made self-consistent with it.", "Coordinates of k are in the reciprocal axes of the conventional cell.", "The remaining notes are on the crystal's structure and ground state.", "r²SCAN leaves the 4f electron of trivalent Ce at the Fermi level, which can make an insulator a metal. A partly filled 4f shell has several states in r²SCAN, and a calculation can end in one that is up to 0.1 eV per atom above the lowest."], "caution": "The crystal's structure or ground state is in some doubt; see the notes after the results.", "values": {"band_gap_eV": 2.53, "gap_type": "direct", "valence_top_at": "zone-boundary point k = (0, 1, 0)", "conduction_bottom_at": "zone-boundary point k = (0, 1, 0)", "least_direct_gap_eV": 2.53, "band_gap_with_spin_orbit_eV": 2.39, "gap_type_with_spin_orbit": "indirect, but nearly direct", "least_direct_gap_with_spin_orbit_eV": 2.4}, "structure": {"cell": {"a": 7.529, "b": 12.894, "c": 8.492, "beta": 107.24}, "sites": [["Cs", "4g", 0, 0.1705, 0], ["Ce", "2c", 0, 0, 0.5], ["Ac", "4h", 0, 0.3346, 0.5], ["S", "4i", 0.2433, 0, 0.3157], ["S", "8j", 0.2162, 0.1567, 0.6835]], "relaxed_in": "r²SCAN+rVV10", "starting_structure": "a calculated one from the Alexandria database"}, "ground_state": {"method": "r²SCAN+rVV10", "program": "dft", "energy_above_hull_meV_per_atom": 63, "band_gap_eV": 1.44, "band_gap_with_spin_orbit_eV": 1.35, "magnetic_order": "none"}, "notes_on_the_results": {"notes": ["The conduction bands are as low at the zone-boundary point k = (0, 0, 0.5), to within 0.01 eV.", "The remaining notes are on the crystal's structure and ground state.", "Its Ce comes out tetravalent, with no moment, which is doubtful in a compound without N, O, F or Cl: in our tests Ce was trivalent in all 30 such compounds that had a gap and a measured structure, though most of their formulas ask for that. So the real crystal, if it exists, may have moments on Ce, and then a narrower gap or none, whatever the method's usual error."]}, "run_times": {"this_property": ["HSE06 single point with band energies (11 atoms, 45 k-points, bands at 6 k-points): 7.6 min on 32 vCPUs (Intel Xeon).", "HSE06 single point with band energies (11 atoms, 12 k-points, bands at 1 k-point): 70 s on 16 vCPUs (Intel Xeon).", "HSE06+SOC single point with band energies (11 atoms, 12 k-points, bands at 1 k-point): 5.8 min on 32 vCPUs (Intel Xeon).", "Together these used 7.5 vCPU-hours."]}}